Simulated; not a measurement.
{"material": "amorphous InGaZnO₄", "defect": "Cd in place of Zn", "method": "These results are calculated by density functional theory, in the hybrid HSE06 unless a key names another functional. The film is modelled by 6 periodic cells, with no surface, which were chosen from 8 for a low energy and a wide gap. First the learned potential PET-MAD-S 1.6 quenched them from the melt at about 60 K/ps, with springs to keep hot anions from pairing. r²SCAN then aged each by keeping whichever of over 100 local disturbances lowered it, and r²SCAN+rVV10 relaxed it to zero stress. Plain r²SCAN then relaxed its atoms once more. Each site is a random Zn atom of a cell. The film only relaxes about the defect, and isn't melted or annealed with it, so an impurity that was there during growth may be bonded otherwise. Our plane-wave PAW DFT code relaxed each charge at fixed volume and spin, first in r²SCAN (500 eV) from distorted starts and from the neighbouring charges' structures, and then in HSE06 (450 eV) from the best of those, at the k-point (¼, ¼, ¼), with Γ too for the band edges. Spin–orbit coupling and zero-point motion are left out. Charged cells have Kumagai and Oba's correction, and vertical levels that of Gake et al., both in our own code, with the film's dielectric constants from perturbation theory in r²SCAN, at Γ in one to three of its cells.", "known_error": "In our tests, mostly on vacancies, H and main-group guests in oxides and nitrides, a site's thermodynamic level in HSE06 moved by 0.05 eV in VASP at the same structures (root mean square), by 0.2 in a cell four times as large, and by 0.2 with 60% more starts, which moved a mean of six sites by 0.1. Most hardly moved, and a few by 1 eV or more. Those starts moved HSE06's vertical levels by 0.4 eV, and formation energies in both HSE06 and r²SCAN by 0.2, apart from two sites in Si₃N₄. Where we compared them, HSE06's gaps of such cells lay from about 1.5 eV under measured ones (SiO₂ and AlN) to about 1 over (Nb₂O₅), so whether a level near an edge is in a real film's gap isn't settled.", "check_against_measurements": "In HSE06, eleven vertical levels in amorphous oxides were 0.9 eV from measured absorption, photoemission and detrapping energies (root mean square), which misses our bar of 0.6, though an absorption also has the attraction that these leave out. The error in a change was 1.2 eV, against 2.1 for predicting none. HSE06's thermodynamic levels in two silicate glasses failed against redox potentials in melts: under 80% of pairs were in order, and changes were worse than predicting none. A melt compensates each charge and these cells don't, and the errors follow the defect's charge, by about 1 eV for each unit.", "definitions": "A level is the Fermi level at which two relaxed charges are equal in energy, whatever barrier lies between them. A vertical level keeps the atoms of its first charge, and has no attraction between electron and hole. Each method's edges are its own highest filled and lowest empty levels of the same cell with nothing added. They can be tail states, and they and the film's own traps can lie on the miscoordinated atoms that a fast quench leaves. U is the level at which a charge gains an electron less that at which it loses one. It is given only at sites where every carrier is on or beside the defect, and the spin on the Cd changes in both steps with no bond between anions made or broken, so its mean needn't be the difference of the mean levels. A carrier counts as spread if under about half of it lies in a sphere of 15 atoms' volume. So small a cell can't hold a shallow, hydrogen-like state. A state with no unpaired electron is spin-restricted. Each method has its own state of each charge, which is the lowest that it found, except that one with a spread carrier has to be 0.7 eV lower to count, and one with a carrier trapped elsewhere 0.5 eV. Charges that weren't tried can be lower, as the film itself can trap further carriers. A bond is any contact within 0.45 Å of the covalent radii's sum that no third atom bridges at over 80°. Formation energies have the Fermi level at the method's own valence edge, and exchange atoms with hcp Cd and hcp Zn. They leave out what the glass itself gained, where undoing the defect shows a gain. If the Cd held all the change, its formal valence would be the charge plus 2. An atom's spin or share is that in its Voronoi cell.", "charges_tried": ["+1", "0", "−1"], "site": "5 of 6", "place_angstrom": [5.82, 2.95, 1.01], "bonds_of_the_Zn_that_was_there_in_r2scan": "O at 1.96, O at 1.98, O at 1.98, O at 1.98 Å", "the_host_cells_atoms_by_number_of_bonds_in_r2scan": {"Ga": {"4": 8, "5": 6, "6": 1}, "In": {"5": 9, "6": 6}, "O": {"3": 26, "4": 33, "5": 1}, "Zn": {"4": 9, "5": 6}}, "structure_before_relaxing_made_from_the_r2scan_host": {"lattice_angstrom": [[10.6, -0.059, 0.395], [-0.066, 11.175, 0.141], [0.393, 0.138, 10.858]], "positions_angstrom": {"Ga1": [1.38, 1.58, 4.5], "Ga2": [7.53, 7.0, 7.79], "Ga3": [9.62, 3.79, 11.62], "Ga4": [6.83, 8.03, 1.94], "Ga5": [9.24, 5.79, 5.77], "Ga6": [1.79, 3.6, 10.09], "Ga7": [7.7, 9.01, 9.91], "Ga8": [8.9, 9.95, 2.84], "Ga9": [10.63, 9.94, 10.48], "Ga10": [6.16, 10.02, 4.34], "Ga11": [10.18, 0.3, 7.82], "Ga12": [4.55, 5.73, 8.02], "Ga13": [0.6, 0.94, 1.08], "Ga14": [3.79, 7.86, 2.95], "Ga15": [2.96, 10.73, 3.1], "In16": [4.74, 8.88, 8.29], "In17": [4.04, 1.18, 6.01], "In18": [5.61, 6.95, 5.17], "In19": [6.97, 5.19, 2.85], "In20": [2.23, 6.42, 6.03], "In21": [8.05, 1.34, 9.71], "In22": [6.56, 4.03, 5.97], "In23": [4.73, 2.64, 8.94], "In24": [10.04, 5.07, 8.82], "In25": [2.7, 0.05, 8.93], "In26": [8.59, 1.82, 3.44], "In27": [10.65, 8.45, 7.77], "In28": [0.81, 7.82, 3.64], "In29": [9.82, 7.12, 0.9], "In30": [0.23, 4.5, 3.02], "O31": [0.6, 2.84, 11.37], "O32": [8.21, 6.08, 9.19], "O33": [2.21, 4.14, 2.46], "O34": [0.51, 6.43, 2.05], "O35": [2.48, 11.25, 4.87], "O36": [0.88, 3.6, 8.49], "O37": [1.32, 8.24, 10.39], "O38": [10.33, 5.34, 10.89], "O39": [8.12, 6.76, 2.06], "O40": [5.58, 7.15, 3.04], "O41": [2.74, 2.77, 5.14], "O42": [0.54, 1.57, 6.31], "O43": [2.83, 6.67, 3.99], "O44": [5.39, 4.55, 9.18], "O45": [3.86, 10.44, 7.25], "O46": [8.47, 1.33, 7.61], "O47": [1.84, 1.09, 2.49], "O48": [6.68, 8.7, 5.5], "O49": [3.15, 2.37, 10.46], "O50": [8.86, 3.96, 2.55], "O51": [7.97, 11.05, 4.67], "O52": [1.2, -0.35, -0.07], "O53": [6.78, 8.56, 8.34], "O54": [3.13, 1.77, 7.86], "O55": [9.65, 8.81, 4.06], "O56": [5.58, 0.54, 4.77], "O57": [8.51, 3.34, 10.25], "O58": [6.19, 5.92, 7.02], "O59": [2.16, 9.14, 2.52], "O60": [5.65, 2.38, 6.96], "O61": [4.06, 10.01, 10.06], "O62": [4.07, 7.58, 6.56], "O63": [4.29, 9.35, 4.07], "O64": [10.51, 2.56, 4.36], "O65": [3.48, 7.29, 1.2], "O66": [7.12, 10.67, 10.28], "O67": [7.86, 2.65, 5.19], "O68": [10.95, 5.73, 5.14], "O69": [5.98, 4.92, 0.96], "O70": [9.68, 0.44, 2.34], "O71": [9.35, 9.18, 1.2], "O72": [4.34, 11.2, 1.99], "O73": [1.4, 8.38, 5.66], "O74": [4.21, 7.08, 9.25], "O75": [0.95, 6.62, 7.83], "O76": [9.0, 7.33, 6.73], "O77": [7.11, 1.85, 1.99], "O78": [5.32, 4.84, 4.45], "O79": [6.61, 8.07, 11.09], "O80": [1.01, 10.21, 8.31], "O81": [9.51, 10.02, 7.08], "O82": [9.87, 11.61, 9.85], "O83": [7.02, 9.69, 2.68], "O84": [9.47, 8.56, 9.65], "O85": [2.6, 5.19, 10.42], "O86": [4.55, 2.83, 2.53], "O87": [6.02, 1.85, 10.33], "O88": [9.13, 4.42, 7.02], "O89": [7.72, 5.6, 4.8], "O90": [3.25, 4.88, 7.04], "Zn91": [2.38, 8.95, 0.52], "Zn92": [7.26, 0.97, 6.08], "Zn93": [7.14, 4.77, 10.0], "Zn94": [3.66, 4.05, 3.83], "Zn95": [3.07, 9.4, 5.75], "Zn96": [8.57, 9.28, 5.63], "Zn97": [1.99, 3.18, 6.99], "Zn98": [5.28, 6.62, 10.97], "Zn99": [5.12, -0.26, 0.12], "Zn100": [5.55, 1.21, 2.92], "Zn101": [2.28, 5.76, 1.36], "Zn102": [2.97, 2.49, 1.53], "Zn103": [9.54, 2.65, 6.36], "Zn104": [2.14, 6.77, 9.43], "Cd105": [5.82, 2.95, 1.01]}}, "gap_in_hse06_ev": 2.5, "gap_in_r2scan_ev": 1.34, "levels": [{"charges": "+1/0", "above_valence_edge_in_hse06_ev": 0.53, "below_conduction_edge_in_hse06_ev": 1.97, "above_valence_edge_in_r2scan_ev": 0.1, "notes_on_hse06": ["Here the spin changes on the atoms beside the Cd, and hardly on the Cd itself."]}, {"charges": "0/−1", "above_valence_edge_in_hse06_ev": null, "below_conduction_edge_in_hse06_ev": null, "notes_on_hse06": ["Here there is no value, as a carrier is spread over the cell at charge −1."]}], "vertical_levels": [{"from_charge": "+1", "to_charge": "0", "above_valence_edge_in_hse06_ev": 1.58, "below_conduction_edge_in_hse06_ev": 0.92}, {"from_charge": "0", "to_charge": "+1", "above_valence_edge_in_hse06_ev": -0.23, "below_conduction_edge_in_hse06_ev": 2.73, "notes_on_hse06": ["Here it lies within the valence band."]}], "states_in_hse06": [{"charge": "+1", "unpaired_electrons": 1, "carriers": "on or beside the defect", "lowest_of_the_charges_tried_at_fermi_levels": "below 0.53 eV", "formation_energy_in_r2scan_ev": 1.04, "correction_included_in_hse06_ev": 0.27, "bonds_of_the_added_Cd": "O at 2.14, O at 2.16, O at 2.16, O at 2.33 Å", "atoms_with_most_spin": [{"atom": "O77", "spin": 0.85, "from_the_added_atom_angstrom": 2.3, "bonds": "Zn at 1.95, In at 2.17, Cd at 2.33 Å"}], "other_minima": [{"uncorrected_energy_over_this_in_hse06_ev": -0.26, "unpaired_electrons": 1, "carriers": "some trapped elsewhere in the film"}], "unpaired_electrons_tried_in_either_method": [1], "starts": {"HSE06": 3, "r²SCAN": 15}, "largest_force_ev_per_angstrom": 0.019, "relaxed_positions_of_atoms_that_moved_over_0.15_angstrom": {"O57": [8.31, 3.21, 10.46], "O66": [7.23, 10.62, 10.47], "O70": [9.54, 0.49, 2.2], "O77": [7.01, 1.69, 2.17], "O87": [5.95, 1.6, 10.08], "Zn100": [5.35, 1.13, 3.01], "Cd105": [5.61, 2.93, 0.78]}}, {"charge": "0", "unpaired_electrons": 0, "lowest_of_the_charges_tried_at_fermi_levels": "above 0.53 eV", "formation_energy_in_r2scan_ev": 1.14, "bonds_of_the_added_Cd": "O at 2.16, O at 2.17, O at 2.17, O at 2.19 Å", "unpaired_electrons_tried_in_either_method": [0], "starts": {"HSE06": 2, "r²SCAN": 7}, "largest_force_ev_per_angstrom": 0.027, "relaxed_positions_of_atoms_that_moved_over_0.15_angstrom": {"O57": [8.38, 3.27, 10.37], "O66": [7.22, 10.63, 10.4], "O77": [7.11, 1.73, 2.1], "O86": [4.47, 2.76, 2.66], "O87": [5.97, 1.65, 10.1]}}, {"charge": "−1", "unpaired_electrons": 1, "carriers": "some spread over the cell", "bonds_of_the_added_Cd": "O at 2.17, O at 2.17, O at 2.17, O at 2.19 Å", "atoms_with_most_spin": [{"atom": "In19", "spin": 0.04, "from_the_added_atom_angstrom": 3.3, "bonds": "O at 2.09, O at 2.13, O at 2.14, O at 2.27, O at 2.37, O at 2.43 Å"}], "unpaired_electrons_tried_in_either_method": [1], "starts": {"HSE06": 2, "r²SCAN": 11}, "largest_force_ev_per_angstrom": 0.026, "relaxed_positions_of_atoms_that_moved_over_0.15_angstrom": {"O57": [8.39, 3.28, 10.36], "O66": [7.24, 10.63, 10.41], "O69": [6.0, 5.08, 0.95], "O77": [7.12, 1.71, 2.08], "O86": [4.47, 2.76, 2.67], "O87": [5.98, 1.64, 10.11]}}]}